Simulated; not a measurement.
{"series": "Core levels after adsorption of MeOH on the bare (110) faces of zinc-blende semiconductors", "what_changes": "the compound", "about": "These values are gathered from the members' own records, and the series may have further members that aren't given here. A pair of members is compared in the methods that have both. The methods disagree on it if two put it in opposite orders, each by more than any stated margin, and it's otherwise too close to tell if one is within that margin. Signs are counted likewise. A percentage is null where the mean size is within the margin. Agreement between methods doesn't show that they're right.", "quantities": [{"quantity": "O 1s binding energy from the clean face's vacuum level, in eV", "methods_and_checks": ["Plane-wave PAW DFT in VASP 6.6.1, as the difference of total energies with and without a core hole, corrected on a surface for the hole's periodic images. Each functional takes the same structure, which r²SCAN+rVV10 in our DFT code relaxed, mostly from a learned potential's proposal. Each element's binding energies are tied to one measured line, so the functionals' agreement on their size shows little, and it's their changes between members that test them. The runs have a frozen core, and on our test molecules r²SCAN's 2p shifts of Al, Si, P and S were on average 6 to 7% larger than all-electron PySCF's, by up to 0.6 eV, and some metals' were off by as large a share or more. A small shift whose initial- and final-state parts nearly cancel can be off by a larger one. A member with unlike atoms of an element gives the sort that its note names. Unless the quantity names an element, that atom can be of another element from one member to the next, as the one that binds comes first. Outside metals each face has its own zero, its vacuum level, so a change of binding energy between faces includes that of their potentials, and spectra wouldn't show it as it stands. Members can differ in their site and coverage, and their own records have the known errors."], "members": [{"member": "bare GaAs(110)", "note": "1s of O in MeOH, bonded to H and C, and to Ga of the surface; its sort is unchecked against measurements", "r²SCAN": 538.57, "HSE06": 538.56, "PBEsol": 538.52}, {"member": "bare InP(110)", "note": "1s of O in MeOH, bonded to H and C, and to In of the surface; its sort is unchecked against measurements", "r²SCAN": 538.29, "HSE06": 538.28, "PBEsol": 538.24}, {"member": "bare In₀.₅Ga₀.₅As(110)", "note": "1s of O in MeOH, bonded to H and C, and to Ga of the surface; its sort is unchecked against measurements", "r²SCAN": 538.36, "HSE06": 538.35, "PBEsol": 538.3}, {"member": "bare zinc-blende ZnS(110)", "note": "1s of O in MeOH, bonded to H and C, and to Zn of the surface; its sort is unchecked against measurements", "r²SCAN": 538.85, "HSE06": 538.84, "PBEsol": 538.82}], "agreement": {"margin": 0.1, "all methods": {"on_each_member's_sign": {"agree": 4, "disagree": 0}, "on_each_pair's_order": {"agree": 5, "disagree": 0, "too_close_to_tell": 1}}, "HSE06 against r²SCAN": {"on_each_member's_sign": {"agree": 4, "disagree": 0}, "on_each_pair's_order": {"agree": 5, "disagree": 0, "too_close_to_tell": 1}, "mean_difference": -0.01, "mean_absolute_difference_as_percent_of_the_mean_size": 0.0, "mean_absolute_difference_in_changes_between_members_as_percent_of_their_mean_size": 0.0}, "PBEsol against r²SCAN": {"on_each_member's_sign": {"agree": 4, "disagree": 0}, "on_each_pair's_order": {"agree": 5, "disagree": 0, "too_close_to_tell": 1}, "mean_difference": -0.0475, "mean_absolute_difference_as_percent_of_the_mean_size": 0.0, "mean_absolute_difference_in_changes_between_members_as_percent_of_their_mean_size": 4.8}}}, {"quantity": "shift from free MeOH's O bonded to H and C, in eV", "methods_and_checks": ["Plane-wave PAW DFT in VASP 6.6.1, as the difference of total energies with and without a core hole, corrected on a surface for the hole's periodic images. Each functional takes the same structure, which r²SCAN+rVV10 in our DFT code relaxed, mostly from a learned potential's proposal. Each element's binding energies are tied to one measured line, so the functionals' agreement on their size shows little, and it's their changes between members that test them. The runs have a frozen core, and on our test molecules r²SCAN's 2p shifts of Al, Si, P and S were on average 6 to 7% larger than all-electron PySCF's, by up to 0.6 eV, and some metals' were off by as large a share or more. A small shift whose initial- and final-state parts nearly cancel can be off by a larger one. A member with unlike atoms of an element gives the sort that its note names. Unless the quantity names an element, that atom can be of another element from one member to the next, as the one that binds comes first. Outside metals each face has its own zero, its vacuum level, so a change of binding energy between faces includes that of their potentials, and spectra wouldn't show it as it stands. Members can differ in their site and coverage, and their own records have the known errors."], "members": [{"member": "bare GaAs(110)", "note": "1s of O in MeOH, bonded to H and C, and to Ga of the surface; counted from free MeOH's O bonded to H and C; its sort is unchecked against measurements", "HSE06": -0.54, "PBEsol": -0.66}, {"member": "bare InP(110)", "note": "1s of O in MeOH, bonded to H and C, and to In of the surface; counted from free MeOH's O bonded to H and C; its sort is unchecked against measurements", "r²SCAN": -0.81, "HSE06": -0.82, "PBEsol": -0.94}, {"member": "bare In₀.₅Ga₀.₅As(110)", "note": "1s of O in MeOH, bonded to H and C, and to Ga of the surface; counted from free MeOH's O bonded to H and C; its sort is unchecked against measurements", "r²SCAN": -0.75, "HSE06": -0.75, "PBEsol": -0.87}, {"member": "bare zinc-blende ZnS(110)", "note": "1s of O in MeOH, bonded to H and C, and to Zn of the surface; counted from free MeOH's O bonded to H and C; its sort is unchecked against measurements", "r²SCAN": -0.25, "HSE06": -0.26, "PBEsol": -0.36}]}, {"quantity": "C 1s binding energy from the clean face's vacuum level, in eV", "methods_and_checks": ["Plane-wave PAW DFT in VASP 6.6.1, as the difference of total energies with and without a core hole, corrected on a surface for the hole's periodic images. Each functional takes the same structure, which r²SCAN+rVV10 in our DFT code relaxed, mostly from a learned potential's proposal. Each element's binding energies are tied to one measured line, so the functionals' agreement on their size shows little, and it's their changes between members that test them. The runs have a frozen core, and on our test molecules r²SCAN's 2p shifts of Al, Si, P and S were on average 6 to 7% larger than all-electron PySCF's, by up to 0.6 eV, and some metals' were off by as large a share or more. A small shift whose initial- and final-state parts nearly cancel can be off by a larger one. A member with unlike atoms of an element gives the sort that its note names. Unless the quantity names an element, that atom can be of another element from one member to the next, as the one that binds comes first. Outside metals each face has its own zero, its vacuum level, so a change of binding energy between faces includes that of their potentials, and spectra wouldn't show it as it stands. Members can differ in their site and coverage, and their own records have the known errors."], "members": [{"member": "bare GaAs(110)", "note": "1s of C in MeOH, bonded to 3 H and O; its own record has a doubt; its sort is unchecked against measurements. Its energy was slow to settle, probably as electrons drifted into a level that the hole pulls down, so every functional's value may include some or all of that transfer.", "HSE06": 292.01, "PBEsol": 291.81}, {"member": "bare InP(110)", "note": "1s of C in MeOH, bonded to 3 H and O; its sort is unchecked against measurements", "r²SCAN": 291.68, "HSE06": 291.7, "PBEsol": 291.54}, {"member": "bare In₀.₅Ga₀.₅As(110)", "note": "1s of C in MeOH, bonded to 3 H and O; its own record has a doubt; its sort is unchecked against measurements. Its energy was slow to settle, probably as electrons drifted into a level that the hole pulls down, so every functional's value may include some or all of that transfer.", "HSE06": 291.69, "PBEsol": 291.5}, {"member": "bare zinc-blende ZnS(110)", "note": "1s of C in MeOH, bonded to 3 H and O; its sort is unchecked against measurements", "r²SCAN": 292.08, "HSE06": 292.12, "PBEsol": 291.95}]}, {"quantity": "shift from free MeOH's C bonded to 3 H and O, in eV", "methods_and_checks": ["Plane-wave PAW DFT in VASP 6.6.1, as the difference of total energies with and without a core hole, corrected on a surface for the hole's periodic images. Each functional takes the same structure, which r²SCAN+rVV10 in our DFT code relaxed, mostly from a learned potential's proposal. Each element's binding energies are tied to one measured line, so the functionals' agreement on their size shows little, and it's their changes between members that test them. The runs have a frozen core, and on our test molecules r²SCAN's 2p shifts of Al, Si, P and S were on average 6 to 7% larger than all-electron PySCF's, by up to 0.6 eV, and some metals' were off by as large a share or more. A small shift whose initial- and final-state parts nearly cancel can be off by a larger one. A member with unlike atoms of an element gives the sort that its note names. Unless the quantity names an element, that atom can be of another element from one member to the next, as the one that binds comes first. Outside metals each face has its own zero, its vacuum level, so a change of binding energy between faces includes that of their potentials, and spectra wouldn't show it as it stands. Members can differ in their site and coverage, and their own records have the known errors."], "members": [{"member": "bare GaAs(110)", "note": "1s of C in MeOH, bonded to 3 H and O; counted from free MeOH's C bonded to 3 H and O; its own record has a doubt; its sort is unchecked against measurements. Its energy was slow to settle, probably as electrons drifted into a level that the hole pulls down, so every functional's value may include some or all of that transfer.", "HSE06": -0.51, "PBEsol": -0.67}, {"member": "bare InP(110)", "note": "1s of C in MeOH, bonded to 3 H and O; counted from free MeOH's C bonded to 3 H and O; its sort is unchecked against measurements", "r²SCAN": -0.82, "HSE06": -0.82, "PBEsol": -0.94}, {"member": "bare In₀.₅Ga₀.₅As(110)", "note": "1s of C in MeOH, bonded to 3 H and O; counted from free MeOH's C bonded to 3 H and O; its own record has a doubt; its sort is unchecked against measurements. Its energy was slow to settle, probably as electrons drifted into a level that the hole pulls down, so every functional's value may include some or all of that transfer.", "HSE06": -0.83, "PBEsol": -0.98}, {"member": "bare zinc-blende ZnS(110)", "note": "1s of C in MeOH, bonded to 3 H and O; counted from free MeOH's C bonded to 3 H and O; its sort is unchecked against measurements", "r²SCAN": -0.42, "HSE06": -0.4}]}, {"quantity": "shift from the substrate's own line, of a surface atom that the species has changed, in eV", "methods_and_checks": ["Plane-wave PAW DFT in VASP 6.6.1, as the difference of total energies with and without a core hole, corrected on a surface for the hole's periodic images. Each functional takes the same structure, which r²SCAN+rVV10 in our DFT code relaxed, mostly from a learned potential's proposal. Each element's binding energies are tied to one measured line, so the functionals' agreement on their size shows little, and it's their changes between members that test them. The runs have a frozen core, and on our test molecules r²SCAN's 2p shifts of Al, Si, P and S were on average 6 to 7% larger than all-electron PySCF's, by up to 0.6 eV, and some metals' were off by as large a share or more. A small shift whose initial- and final-state parts nearly cancel can be off by a larger one. A member with unlike atoms of an element gives the sort that its note names. Unless the quantity names an element, that atom can be of another element from one member to the next, as the one that binds comes first. Outside metals each face has its own zero, its vacuum level, so a change of binding energy between faces includes that of their potentials, and spectra wouldn't show it as it stands. Members can differ in their site and coverage, and their own records have the known errors."], "members": [{"member": "bare GaAs(110)", "note": "2p3/2 of surface Ga bonded to 3 As, and to O of the species; its sort is unchecked against measurements", "r²SCAN": 0.19, "HSE06": 0.2, "PBEsol": 0.17}, {"member": "bare InP(110)", "note": "3d5/2 of surface In bonded to 3 P, and to O of the species; its sort is unchecked against measurements", "r²SCAN": 0.12, "HSE06": 0.13, "PBEsol": 0.11}, {"member": "bare In₀.₅Ga₀.₅As(110)", "note": "2p3/2 of surface Ga bonded to 3 As, and to O of the species; its sort is unchecked against measurements", "r²SCAN": 0.14, "HSE06": 0.15, "PBEsol": 0.13}, {"member": "bare zinc-blende ZnS(110)", "note": "2p3/2 of surface Zn bonded to 3 S, and to O of the species; its sort is unchecked against measurements", "r²SCAN": -0.18, "HSE06": -0.17, "PBEsol": -0.15}], "agreement": {"margin": 0.1, "all methods": {"on_each_member's_sign": {"agree": 4, "disagree": 0}, "on_each_pair's_order": {"agree": 3, "disagree": 0, "too_close_to_tell": 3}}, "HSE06 against r²SCAN": {"on_each_member's_sign": {"agree": 4, "disagree": 0}, "on_each_pair's_order": {"agree": 3, "disagree": 0, "too_close_to_tell": 3}, "mean_difference": 0.01, "mean_absolute_difference_as_percent_of_the_mean_size": 6.3, "mean_absolute_difference_in_changes_between_members_as_percent_of_their_mean_size": 0.0}, "PBEsol against r²SCAN": {"on_each_member's_sign": {"agree": 4, "disagree": 0}, "on_each_pair's_order": {"agree": 3, "disagree": 0, "too_close_to_tell": 3}, "mean_difference": -0.0025, "mean_absolute_difference_as_percent_of_the_mean_size": 11.1, "mean_absolute_difference_in_changes_between_members_as_percent_of_their_mean_size": 13.3}}}]}